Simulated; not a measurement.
{"formula": "ZrSeS", "space_group": "P2_1/m", "property": "spin–orbit splittings at the band edges", "method": {"name": "r²SCAN with spin–orbit coupling", "program": "dft", "known_error": "In our tests on 11 semiconductors with no atom heavier than tellurium, r²SCAN's split-off energies were typically 5% under the measured ones (in Carrier and Wei, arXiv:cond-mat/0403409), while its gaps are usually too narrow, and its spin splittings have had only one test against measurement (Sakano et al., arXiv:1205.3005)."}, "notes": ["The bands, and so the gap, were made self-consistent with spin–orbit coupling, with no atom moved.", "The crystal has an inversion, which with time reversal keeps every level twofold, so no band's spins are split.", "Coordinates of k are in the reciprocal axes of the conventional cell."], "caution": "The crystal's structure or ground state is in some doubt; see the notes after the results.", "structure": {"cell": {"a": 6.459, "b": 3.732, "c": 6.075, "beta": 90.66}, "sites": [["Zr", "2e", 0.2452, 0.25, 0.0046], ["Se", "2e", 0.5866, 0.25, 0.2603], ["S", "2e", 0.9141, 0.25, 0.7647]], "relaxed_in": "r²SCAN+rVV10", "starting_structure": "a calculated one from the Alexandria database"}, "values": {"r²SCAN_gap_without_the_coupling_eV": 0.87, "r²SCAN_gap_with_the_coupling_eV": 0.79, "valence_top_at": "Γ", "conduction_bottom_at": "near k = (0.5, 0.47, −0.5)", "valence_spin_splitting_meV": 0, "valence_spin_splitting_coefficient_α_eV_Å": 0, "conduction_spin_splitting_meV": 0, "conduction_spin_splitting_coefficient_α_eV_Å": 0}, "measured": ["Measured on ZrSSe (P-3m1): band gap 1.46 eV (single crystal, n-type, approximate).", "Measured on ZrSSe (alloy, P-3m1): band gap 1.32 eV (optical absorption)."], "ground_state": {"method": "r²SCAN+rVV10", "program": "dft", "energy_above_hull_meV_per_atom": 2, "magnetic_order": "none"}, "notes_on_the_results": {"notes": ["Without the coupling, neither edge is a threefold level that lies clear of the other bands, so no split-off energy is given.", "The remaining notes are on the crystal's structure and ground state.", "At its size, the gap in r²SCAN+rVV10 is typically 20 to 40% too narrow, by our tests, and can be under half the real one."]}, "run_times": {"this_property": ["r²SCAN single point, 2 runs (6 atoms): 5 s (60 k-points) and 12 s (240 k-points) on 4 vCPUs (AMD EPYC).", "r²SCAN single point with band energies, 3 runs (6 atoms, 168 k-points): from 9 s (bands at 29 k-points) to 15 s (bands at 210 k-points) on 4 vCPUs (AMD EPYC), summing to 33 s.", "r²SCAN+SOC single point with band energies (6 atoms, 90 k-points, with a search for the band edges over many further k-points): 9 s on 16 vCPUs (AMD EPYC).", "Together these used 5.7 vCPU-minutes."]}}